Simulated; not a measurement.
{"formula": "Ra2La2MgTi3O12", "space_group": "R-3m", "property": "spin–orbit splittings at the band edges", "method": {"name": "r²SCAN with spin–orbit coupling", "program": "dft", "known_error": "In our tests on 11 semiconductors with no atom heavier than tellurium, r²SCAN's split-off energies were typically 5% under the measured ones (in Carrier and Wei, arXiv:cond-mat/0403409), while its gaps are usually too narrow, and its spin splittings have had only one test against measurement (Sakano et al., arXiv:1205.3005)."}, "notes": ["The bands, and so the gap, were made self-consistent with spin–orbit coupling, with no atom moved.", "The crystal has an inversion, which with time reversal keeps every level twofold, so no band's spins are split.", "The remaining notes are on the crystal's structure and ground state.", "Nearly all the compounds of Ra from which the hull is built are copies of like elements' compounds, so a missing competing phase is likelier than usual.", "The gap in r²SCAN is typically 20 to 30% too narrow, by our tests.", "With spin–orbit coupling a gap in r²SCAN is usually too narrow, so it needn't be nearer the real one than the gap without."], "caution": "Some of these results are doubtful; see the notes after them.", "values": {"r²SCAN_gap_without_the_coupling_eV": 2.84, "r²SCAN_gap_with_the_coupling_eV": 2.71, "valence_top_at": "Γ", "conduction_bottom_at": "Γ", "valence_spin_splitting_meV": 0, "valence_spin_splitting_coefficient_α_eV_Å": 0, "conduction_spin_splitting_meV": 0, "conduction_spin_splitting_coefficient_α_eV_Å": 0}, "structure": {"cell": {"a": 5.69, "c": 27.246}, "sites": [["Ra", "6c", 0, 0, 0.1246], ["La", "6c", 0, 0, 0.3742], ["Mg", "3a", 0, 0, 0], ["Ti", "3b", 0, 0, 0.5], ["Ti", "6c", 0, 0, 0.2538], ["O", "18h", 0.1566, 0.8434, 0.7061], ["O", "18h", 0.1604, 0.8396, 0.4557]], "relaxed_in": "r²SCAN", "starting_structure": "a guess, made by putting other elements into another crystal's structure, with its cell estimated from like compounds, by learned potentials and a fit to DFT's volumes"}, "ground_state": {"method": "r²SCAN", "program": "dft", "energy_above_hull_meV_per_atom": 30, "magnetic_order": "none"}, "notes_on_the_results": {"notes": ["Without the coupling, the conduction edge at Γ has three levels within 21 meV. With it, the second pair of levels there lies 21 meV higher than the first, and the third 42 meV higher. The closest fit to one threefold level has a split-off energy of 27 meV, with the reverse of the coupling's sign in p orbitals. That doesn't count as a value, since they may be unrelated f levels of La.", "Without the coupling, the valence edge isn't a threefold level that lies clear of the other bands, so it gets no split-off energy.", "The remaining notes are on the crystal's structure and ground state.", "Another structure of this formula, one built by analogy with a form of Ba₂La₂MgTi₃O₁₂, in space group P-1, lies 11 meV per atom below the crystal."]}, "run_times": {"this_property": ["r²SCAN+SOC single point with band energies (20 atoms, 32 k-points, with a search for the band edges over many further k-points): 1.8 min on 16 vCPUs (AMD EPYC)."]}}